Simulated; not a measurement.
{"formula": "CoMnCrO4", "space_group": "P4_122", "property": "band gap and magnetic moments under pressure", "method": {"name": "r²SCAN+U (U = 2.3 eV on Co, 1.7 eV on Mn and 1 eV on Cr), from cells of slightly less and more volume with the shape and atoms relaxed, at 0 K", "program": "dft", "known_error": "In our tests of r²SCAN on nine mostly stiff crystals without moments, the gap's dE/d ln V was on average 1.0 eV from the measured one and its dE/dP 7 meV per GPa, though a soft crystal's error per GPa can be many times that, and those tests say nothing of a magnet's slopes."}, "notes": ["The remaining notes are on the crystal's structure and ground state.", "In our tests on oxides, the gap in r²SCAN with a U missed measured ones by 0.5 eV on average, and was about as often too wide as too narrow.", "r²SCAN+U can choose the wrong magnetic order, or give one to a crystal that really has none."], "caution": "Some of these results are doubtful; see the notes after them.", "values": {"gap_slope_with_pressure_meV_per_GPa": -2.4, "gap_slope_with_log_volume_eV": 0.43, "least_direct_gap_slope_with_log_volume_eV": 0.44, "log_moment_slope_with_log_volume": 0.25, "hydrostatic_bulk_modulus_GPa": 183}, "structure": {"cell": {"a": 5.831, "c": 8.71}, "sites": [["Co", "4c", 0.2479, 0.2479, 0.375], ["Mn", "4a", 0, 0.252, 0], ["Cr", "4b", 0.5, 0.2507, 0], ["O", "8d", 0.0291, 0.247, 0.7519], ["O", "8d", 0.2476, 0.4813, 0.9826]], "relaxed_in": "r²SCAN+U (U = 2.3 eV on Co, 1.7 eV on Mn and 1 eV on Cr)", "starting_structure": "a calculated one from the Open Quantum Materials Database"}, "ground_state": {"method": "r²SCAN+U", "program": "dft", "energy_above_hull_meV_per_atom": 18, "band_gap_eV": 0.3, "magnetic_order": "ferrimagnetic"}, "notes_on_the_results": {"notes": ["With 1% less and more volume (steps of 0.01 in ln V), and the shape and atoms relaxed, in the same magnetic order, the pressure changes by +1.87 and −1.79 GPa, which is a bulk modulus of 183 GPa. Each 1% of volume changes a by 0.32% and c by 0.37%.", "The r²SCAN+U gap changes by −4 meV when squeezed and by +4 meV when stretched, so dE/d ln V is 0.43 eV and dE/dP is −2.4 meV per GPa.", "The least direct gap changes by −4 meV when squeezed and by +5 meV when stretched, so its dE/d ln V is 0.44 eV and its dE/dP is −2.4 meV per GPa.", "The integral of the spin density's size, which is 1.41 μB per atom, changes by −0.25% when squeezed and by +0.25% when stretched, so d ln m/d ln V is 0.25. The net moment doesn't change.", "A slope of under 1 eV in the volume is within the method's error, so even its sign is unsure."]}, "run_times": {"this_property": ["r²SCAN+U relaxation in a fixed cell, 5 runs (28 atoms, 150 k-points, spin-polarised): from 40 s (1 step) to 1.7 min (5 steps) on 16 vCPUs (AMD EPYC), summing to 5.4 min.", "r²SCAN+U single point with band energies, 3 runs (28 atoms, 150 k-points, bands at 18 k-points, spin-polarised): 23 to 33 s each on 16 vCPUs (AMD EPYC), summing to 86 s.", "Together these used 1.8 vCPU-hours."]}}